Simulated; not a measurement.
{"formula": "IrSn4", "space_group": "P3_121", "property": "electric field gradients and quadrupole couplings", "method": {"name": "r²SCAN", "program": "dft", "known_error": "These runs use's own PAW data, which differ from the ground state's."}, "notes": ["The gradients are for atoms at rest. Vzz is the tensor's principal value of largest size. A coupling is the size of eQVzz/h, for the isotope's tabulated quadrupole moment Q (Stone, IAEA, INDC(NDS)-0833, 2021). A site's number counts its element's sites in the structure's order.", "Spin–orbit coupling is left out, which can move the gradients at and beside Ir and Sn. In our tests it moved some heavy elements' by next to nothing, and Bi's in Bi₂Se₃ by over half.", "The remaining notes are on the crystal's structure and ground state.", "r²SCAN puts grey tin, the reference for Sn, about 0.1 eV per atom too far below white tin, the metal (against the real difference in Mehl et al., arXiv:2010.07168). So a metal's formation energy can be about 0.1 eV too high for each Sn atom, as our fit to measured intermetallics also finds, with a wide scatter. That changes its energy above the hull only where elemental Sn is a competing phase."], "caution": "Some of these results are doubtful; see the notes after them.", "structure": {"cell": {"a": 6.848, "c": 8.618}, "sites": [["Ir", "3a", 0.3117, 0, "1/3"], ["Sn", "3b", 0.0842, 0, "5/6"], ["Sn", "3b", 0.629, 0, "5/6"], ["Sn", "6c", 0.234, 0.4951, 0.9345]], "relaxed_in": "r²SCAN", "starting_structure": "a calculated one from the Materials Cloud three-dimensional crystals database, as copied in the data set Massive Atomic Diversity"}, "values": {"sites": {"Ir": {"Vzz_1e21_V_per_m2": 4.16, "asymmetry": 0.5, "Vzz_axis": "at right angles to c", "isotope": "191Ir", "quadrupole_coupling_size_MHz": 82.1, "highest_NQR_line_MHz": 42.7}, "Sn1": {"Vzz_1e21_V_per_m2": 2.95, "asymmetry": 0.42}, "Sn2": {"Vzz_1e21_V_per_m2": -9.58, "asymmetry": 0.18}, "Sn3": {"Vzz_1e21_V_per_m2": 22.3, "asymmetry": 0.42}}}, "ground_state": {"method": "r²SCAN", "program": "dft", "energy_above_hull_meV_per_atom": 13, "magnetic_order": "none"}, "notes_on_the_results": {"notes": ["By Löwdin's projections in the DFT code, Ir's d orbitals hold 8.17 electrons, and dxy + dx²−y² − (dxz + dyz)/2 − dz² is +0.08, with z along the axis of Vzz. These counts move charge from anions to cations, so they compare only between sites with like neighbours, and to about 0.03 electron. A positive imbalance makes Vzz more positive, but uneven p orbitals, which aren't counted, often outweigh it.", "The gradient at Ir is less sure than the known error says.", "At Sn1, Sn2 and Sn3, a coarser mesh of k-points may change the gradient by up to a quarter, or by 0.04 × 10²¹ V/m² where it is small."]}, "run_times": {"this_property": ["r²SCAN single point with electric field gradients (15 atoms, 800 k-points): 3.0 min on 4 vCPUs (Intel Xeon).", "r²SCAN single point with electric field gradients on a coarser k-mesh as a check (15 atoms, 288 k-points): 92 s on 4 vCPUs (Intel Xeon).", "r²SCAN single point (15 atoms, 288 k-points): 29 s on 16 vCPUs (AMD EPYC).", "Together these used 26 vCPU-minutes."]}}